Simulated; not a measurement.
{"compound": "Fe(C8H10O4)(CO)3", "formula": "C11H10FeO7", "g_per_mol": 310.0, "ligands_with_charges_guessed_from_their_bond_lengths": {"C8H10O4": "C=C(C(=C)C(=O)OC)C(=O)OC, bound by 4 C", "CO": "[C-]#[O+], bound by 1 C"}, "crystal": "The start is a measured structure (at 295 K, Kongsaeree et al., 1999, doi:10.1107/S0108270199011695; COD 2009302). As it's used here, it's in P2_1/c and is made of molecules, with 4 C11H10FeO7 in a primitive cell.", "method": "Plane-wave PAW DFT in VASP 6.6.1, at 520 eV, without spin–orbit coupling. rev-vdW-DF2 relaxed the crystal, with its cell and in its starting symmetry unless a mode at Γ proved clearly unstable, and the free molecule. r²SCAN-D4, r²SCAN+rVV10 and, in all but the dearest crystals, PBE0-D4 are single points on those structures. The compound is taken to stay this crystal and to evaporate whole: melting, other crystal forms, the loss of a ligand and decomposition weren't calculated, so a value doesn't show that it can be sublimed. Each molecule is in a cube that keeps it over 9 Å from its images, with a dipole correction. The crystal's k-mesh is 3×2×2 for its energies, in a primitive cell of 6.7×13.3×14.0 Å, and repeats over at least 10.5 Å for its relaxation. PBE0's exact exchange is cut off at 7 Å in both phases. No larger or smaller molecule was tried in the vapour. Every method shares rev-vdW-DF2's harmonic vibrations. The crystal has no thermal expansion or disorder, which overstates the entropy of sublimation and the pressure. The gas is ideal, with one conformer and any mirror image. Above its melting point the real pressure is the liquid's, which is lower. The vibrations come from finite differences, of 0.007 Å in the gas and 0.007 Å in the crystal, in a cell of 232 atoms at one k-point, with Phonopy and no dipole–dipole correction. Imaginary modes count as real, and none as under 8 cm⁻¹. By our own approximation, each group that can turn has a weak further spring, so that its entropy tends to a free rotor's and doesn't grow without limit.", "known_errors": ["In a check against measurements, rev-vdW-DF2 met our marks for enthalpies and temperatures, but missed our mark for changes between like compounds. They're mostly halides, carbonyls, cyclopentadienyls and β-diketonates, with no amide or alkoxide. Some vibrations, single points and gases' shapes were redone after its first scores.", "On 69 measured crystals the enthalpy's mean error was 13% in rev-vdW-DF2, 13% in r²SCAN-D4, 19% in r²SCAN+rVV10 and 11% in PBE0-D4, with biases of +8%, +3%, +17% and +3%. Part of that is the measurements', as two of one compound differ by 13% on average, in the 39 that have several. In rev-vdW-DF2 the change between 92 like pairs was off by 14 kJ/mol (81% of its mean size), with the right sign in 40 of the 53 changes of 10 kJ/mol or more.", "On 29, the kelvins at which a measured pressure is reached were off by 8%, 12%, 8% and 12%, in that order of methods, and the pressures by a mean 1.0, 1.6, 1.0 and 1.7 powers of ten. For the 16 metal-organics, hypothetical packings included, log10 of the calculated pressure over the measured one averaged +1.2, +1.9, +0.1 and +2.4, and 9 M(acac)3's entropies of sublimation were 12 to 20% too high, which r²SCAN+rVV10's high enthalpies offset.", "Hypothetical packings were off by 24% in 25 enthalpies and 15% in 6 temperatures, in rev-vdW-DF2. The worst temperature, ZrBr4's, was off by -44%.", "A second DFT program, our DFT code, repeated 44 early crystals' static energies on the same structures. It differed by a mean 1.5% in r²SCAN+rVV10, but was always lower in rev-vdW-DF2: by 4 to 7% for compounds with carbon, and by up to 18% for halides.", "In small crystals, 680 eV (six tested) or finer grids (five) moved the static energies by 0.6% at most. Another 3 Å on the least vacuum and the mesh's least repeat (eleven) moved them by up to 0.3%, or 2% in SbI3. A larger cell for the vibrations moved six crystals' entropies by up to 1.6%, and their lowest optical modes by up to 7%, but in 39 whose first cell had forces of over 0.04 eV/Å it moved the entropy by up to 6%, and in 17 of those a low mode by 10 to 58%. ", "For a random 30 early molecules of over 35 atoms, a longer search of the gas's shapes, from another seed, gained at most 0.6 kJ/mol (0.3% of the static energy). "], "spin": {"net_unpaired_electrons": "0", "about": "No other spin of the crystal's own molecule was calculated."}, "sublimation": [{"change": "Fe(C8H10O4)(CO)3, crystal → Fe(C8H10O4)(CO)3, gas", "static_energy_kJ_per_mol": {"rev-vdW-DF2": 113.8, "r²SCAN-D4": 107.2, "r²SCAN+rVV10": 122.9, "PBE0-D4": 101.3, "range": "21.6 kJ/mol, 19% of their mean size"}, "enthalpy_at_298_K_kJ_per_mol": {"rev-vdW-DF2": 107.6, "r²SCAN-D4": 101.1, "r²SCAN+rVV10": 116.7, "PBE0-D4": 95.2, "range": "21.5 kJ/mol, 20% of their mean size"}, "entropy_at_298_K_and_1_bar_J_per_mol_K": 237, "zero_point_change_kJ_per_mol": -5.1}], "vapour_pressure_over_the_crystal": {"°C": [25, 50, 100, 150], "log10_Pa": {"rev-vdW-DF2": [0.0], "r²SCAN-D4": [-0.3, 1.0, 3.2, 4.9], "r²SCAN+rVV10": [-3.1, 1.0, 2.9], "PBE0-D4": [0.7, 2.0, 4.0, 5.6]}, "K_at_which_it_is_133_Pa_(1_Torr)": {"rev-vdW-DF2": 369, "r²SCAN-D4": 346, "r²SCAN+rVV10": 400, "PBE0-D4": 326, "range": "74 K, 21% of their mean size"}}, "parts_of_the_first_static_energy_kJ_per_mol": {"parting_the_rigid_molecules_in_rev-vdW-DF2": 119.0, "their_relaxing_in_the_gas_in_rev-vdW-DF2": -5.2, "the_D4_term_of_r²SCAN-D4": 56.9, "the_D4_term_of_PBE0-D4": 94.6}, "in_rev-vdW-DF2": {"mean_bonds_Å": {"measured": {"Fe–C": 1.957}, "relaxed_crystal": {"Fe–C": 1.95}, "gas": {"Fe–C": 1.947}}, "crystal": {"density_g_per_cm3": 1.66, "short_contacts_between_molecules_Å": {"O···H": 2.18, "H···H": 2.24, "O···C": 3.18, "Fe···O": 4.1}, "lowest_optical_modes_at_Γ_cm-1": "22 23 31 33 40 42 45 48 48 49 52 53", "space_group": "P2_1/c", "hall_symbol": "-P 2ybc", "cell_Å_and_degrees": [6.665, 13.332, 14.003, 90.0, 94.468, 90.0], "fractional_sites": "Fe 0.9615 0.1172 0.3016; O 0.5696 0.1343 0.3813; O 0.1792 0.9742 0.4320; O 0.1729 0.2829 0.4039; O 0.3827 0.1509 0.1487; O 0.2554 0.9190 0.2207; O 0.2073 0.2963 0.1258; O 0.2099 0.9692 0.0656; C 0.7274 0.1277 0.3518; C 0.0951 0.0290 0.3782; C 0.0929 0.2167 0.3622; C 0.2239 0.1979 0.1459; C 0.1750 0.9736 0.1587; C 0.3939 0.3475 0.1079; C 0.3601 0.8959 0.0427; C 0.8556 0.2107 0.1867; C 0.8262 0.0091 0.2085; C 0.0254 0.1527 0.1638; C 0.0092 0.0466 0.1747; H 0.3481 0.4225 0.0829; H 0.4693 0.3076 0.0522; H 0.4928 0.3520 0.1742; H 0.4014 0.9147 0.9708; H 0.2944 0.8202 0.0436; H 0.4918 0.8997 0.0947; H 0.7033 0.1869 0.1633; H 0.8750 0.2914 0.1955; H 0.6803 0.0385 0.1807; H 0.8259 0.9307 0.2311"}, "gas": {"Fe(C8H10O4)(CO)3": {"search": "The learned potential OrbMol-v2 relaxed 40 shaken starts, with any groups turned, and no other isomer tried. DFT relaxed the shape that it has in the crystal's start, and the potential's lowest. They ended within 0.3 kJ/mol.", "ligand_atoms_at_bonding_distance": "Fe has 7 C", "dipole_D": 4.03, "symmetry_within_0.3_Å": {"symmetry_number": 1, "is_chiral": true}, "lowest_modes_cm-1": "31 35 51 71 74 81 83 96 104 123 132 136", "structure_Å": "Fe 0.656 0.918 0.489; O 0.518 2.615 -1.912; O -1.805 2.181 1.470; O 2.675 2.374 2.028; O -1.996 -1.477 -0.562; O 0.237 -0.436 -2.745; O -2.104 -1.378 1.707; O 0.281 -2.577 -1.966; C 0.568 1.904 -1.000; C -0.833 1.681 1.077; C 1.863 1.823 1.408; C -1.453 -1.316 0.521; C 0.380 -1.236 -1.838; C -3.534 -1.586 1.603; C -0.202 -3.027 -3.255; C 0.575 -0.584 1.948; C 2.148 -0.365 -0.242; C -0.001 -1.012 0.708; C 0.837 -0.902 -0.443; H -3.898 -1.605 2.634; H -3.741 -2.536 1.092; H -3.992 -0.763 1.039; H -0.205 -4.120 -3.197; H 0.463 -2.675 -4.056; H -1.215 -2.638 -3.420; H 1.586 -0.900 2.210; H -0.096 -0.452 2.796; H 2.759 -0.699 0.598; H 2.708 -0.088 -1.137"}}}, "run_times": ["r²SCAN single point on a molecule, to choose its spin, in VASP (29 atoms): 53 s on 16 vCPUs (AMD EPYC).", "rev-vdW-DF2 relaxation of a crystal and its cell in VASP (116 atoms): 1,846 s on 16 vCPUs (AMD EPYC).", "rev-vdW-DF2 force constants of a crystal by finite differences in VASP, 8 runs (232 atoms): 2,604 to 3,352 s each on 32 vCPUs (AMD EPYC, Intel Xeon).", "phonons and free energies from the force constants, in Phonopy (116 atoms): 4 s on 4 vCPUs (AMD EPYC).", "single points on a crystal, up to r²SCAN+rVV10, in VASP (116 atoms): 891 s on 16 vCPUs (AMD EPYC).", "single points on a crystal, up to PBE0, in VASP (116 atoms): 19,145 s on 32 vCPUs (AMD EPYC).", "rev-vdW-DF2 single point on a molecule in its crystal's shape, in VASP (29 atoms): 185 s on 16 vCPUs (Intel Xeon).", "a search of a molecule's shapes, with the learned potential OrbMol-v2 (29 atoms): 96 s on 8 vCPUs (Intel Xeon).", "rev-vdW-DF2 relaxation of a molecule in VASP, 2 runs (29 atoms): 1,265 to 1,878 s each on 16 vCPUs (AMD EPYC, Intel Xeon).", "rev-vdW-DF2 force constants of a molecule by finite differences in VASP, 3 runs (29 atoms): 2,260 to 2,311 s each on 16 vCPUs (AMD EPYC).", "single points on a molecule, up to r²SCAN+rVV10, in VASP (29 atoms): 401 s on 16 vCPUs (Intel Xeon).", "single points on a molecule, up to PBE0, in VASP (29 atoms): 278 s on 16 vCPUs (Intel Xeon)."]}